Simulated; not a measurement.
{"series": "O K edges: perfect cells of amorphous In–Ga–Zn oxide (In:Ga:Zn = 2:1:1)", "what_changes": "the cell, or the atom", "about": "These values are gathered from the members' own records, and the series may have further members that aren't given here. A pair of members is compared in the methods that have both. The methods disagree on it if two put it in opposite orders, each by more than any stated margin, and it's otherwise too close to tell if one is within that margin. Signs are counted likewise. A percentage is null where the mean size is within the margin. Agreement between methods doesn't show that they're right.", "quantities": [{"quantity": "the edge of an O drawn at random, in eV", "methods_and_checks": ["Plane-wave PAW DFT in VASP 6.6.1, with the potentials In_d, Ga_d_GW, Zn, O and H, at 450 eV, in a periodic amorphous cell of about 72 metal atoms, made self-consistent at the one k-point (¼, ¼, ¼). Each run begins with a rough one in PBEsol, which in a charged cell gives a BRMIX warning, as it starts from neutral atoms. Every run is a single point at a structure that r²SCAN relaxed in our DFT code, in a cell that a learned potential had quenched. The O K edge is the absorption of X-rays by one O's 1s electron, in the dipole approximation, as the mean of three polarisations. The cell is made self-consistent, without spin, with a whole 1s electron or half of one taken from that O and from the cell, in the meta-GGA r²SCAN or LAK. With that density held, the empty levels are found at four special k-points. A line's energy is its level, plus the cost in total energy of the whole hole in the same functional, plus one constant for each method, which puts crystalline ZnO's highest peak at 537.6 eV, the median of seven published spectra, which span 1.1 eV. Lines are Gaussians, 1 eV wide at half height, and there are no vibrations or excitations of a second electron. Everything is for 528 to 548 eV. The edge is where the cross-section first reaches 0.25 Mb, the mean energy is weighted by it, and a peak is a maximum that stands out by 3% of the highest. An initial-state shift is the depth of r²SCAN's 1s level with no hole, less the mean in the perfect cell. The O were drawn at random. In, Ga and Zn count as bonded to O within 2.65, 2.35 and 2.5 Å, and to H within 2.45, 2.2 and 2.25, and H to O within 1.3. At three sites in r²SCAN with a whole hole, a 3×3×3 mesh in place of the four k-points changed the cross-section by 1% on average, and moved the edge and peaks by at most 0.1 eV, though a faint peak can come or go. No larger cell was tried, and no second code has repeated a spectrum. Six measured peaks of crystalline β-Ga₂O₃, In₂O₃ and Mg(OH)₂ were compared with our nearest ones. On the scale that we had fixed beforehand, from the highest peaks of ZnO and MgO, r²SCAN's with a whole hole were 1.0 eV off on average, or 30% of the peaks' spacing, which misses our bar of 15%. That matched different peaks of MgO, so after seeing the spectra we set the scale here on ZnO alone. On it the miss is 0.5 eV (15%) with a whole hole in either functional, which is no fresh test. Half a hole does as well on the oxides, but gives no separate first peak in the hydroxide. The heights weren't checked, and we found no measured spectrum of a film like these or of a defect."], "members": [{"member": "cell 1, O 102 (In3)", "r²SCAN, whole hole": 530.88, "r²SCAN, half a hole": 530.72, "LAK, whole hole": 530.79}, {"member": "cell 1, O 127 (In2Ga)", "r²SCAN, whole hole": 531.85, "r²SCAN, half a hole": 531.75, "LAK, whole hole": 531.81}, {"member": "cell 1, O 139 (In2GaZn)", "r²SCAN, whole hole": 531.7, "r²SCAN, half a hole": 531.51, "LAK, whole hole": 531.67}, {"member": "cell 1, O 141 (In2GaZn)", "r²SCAN, whole hole": 532.15, "r²SCAN, half a hole": 531.99, "LAK, whole hole": 532.08}, {"member": "cell 1, O 144 (In3Zn)", "r²SCAN, whole hole": 532.14, "r²SCAN, half a hole": 532.01, "LAK, whole hole": 532.11}, {"member": "cell 1, O 76 (In3)", "r²SCAN, whole hole": 531.24, "r²SCAN, half a hole": 531.11, "LAK, whole hole": 531.16}, {"member": "cell 1, O 89 (InGaZn)", "r²SCAN, whole hole": 531.88, "r²SCAN, half a hole": 531.76, "LAK, whole hole": 531.85}, {"member": "cell 1, O 99 (InGa2Zn)", "r²SCAN, whole hole": 532.31, "r²SCAN, half a hole": 532.13, "LAK, whole hole": 532.21}, {"member": "cell 2, O 100 (In3Zn)", "r²SCAN, whole hole": 531.43, "r²SCAN, half a hole": 531.26, "LAK, whole hole": 531.36}, {"member": "cell 2, O 111 (In2Zn)", "r²SCAN, whole hole": 531.42, "r²SCAN, half a hole": 531.26, "LAK, whole hole": 531.36}, {"member": "cell 2, O 135 (InGa2)", "r²SCAN, whole hole": 532.5, "r²SCAN, half a hole": 532.45, "LAK, whole hole": 532.46}, {"member": "cell 2, O 136 (InGaZn)", "r²SCAN, whole hole": 531.14, "r²SCAN, half a hole": 530.98, "LAK, whole hole": 531.15}, {"member": "cell 2, O 145 (InGa2)", "r²SCAN, whole hole": 532.62, "r²SCAN, half a hole": 532.59, "LAK, whole hole": 532.64}, {"member": "cell 2, O 147 (In2Ga)", "r²SCAN, whole hole": 532.07, "r²SCAN, half a hole": 532.04, "LAK, whole hole": 532.08}, {"member": "cell 2, O 161 (In3)", "r²SCAN, whole hole": 530.93, "r²SCAN, half a hole": 530.81, "LAK, whole hole": 530.92}, {"member": "cell 2, O 89 (InGa2)", "r²SCAN, whole hole": 532.03, "r²SCAN, half a hole": 532.13, "LAK, whole hole": 531.95}, {"member": "cell 3, O 112 (In4)", "r²SCAN, whole hole": 531.61, "r²SCAN, half a hole": 531.39, "LAK, whole hole": 531.62}, {"member": "cell 3, O 125 (In2GaZn)", "r²SCAN, whole hole": 531.81, "r²SCAN, half a hole": 531.71, "LAK, whole hole": 531.81}, {"member": "cell 3, O 127 (In4)", "r²SCAN, whole hole": 531.42, "r²SCAN, half a hole": 531.23, "LAK, whole hole": 531.38}, {"member": "cell 3, O 150 (In3Zn)", "r²SCAN, whole hole": 531.6, "r²SCAN, half a hole": 531.51, "LAK, whole hole": 531.55}, {"member": "cell 3, O 151 (In4)", "r²SCAN, whole hole": 531.43, "r²SCAN, half a hole": 531.27, "LAK, whole hole": 531.37}, {"member": "cell 3, O 155 (In3Zn)", "r²SCAN, whole hole": 531.31, "r²SCAN, half a hole": 531.26, "LAK, whole hole": 531.24}, {"member": "cell 3, O 159 (In2Ga)", "r²SCAN, whole hole": 531.72, "r²SCAN, half a hole": 531.58, "LAK, whole hole": 531.73}, {"member": "cell 3, O 94 (In3Ga)", "r²SCAN, whole hole": 532.07, "r²SCAN, half a hole": 531.95, "LAK, whole hole": 532.04}, {"member": "cell 4, O 105 (In2GaZn)", "r²SCAN, whole hole": 531.94, "r²SCAN, half a hole": 531.76, "LAK, whole hole": 531.92}, {"member": "cell 4, O 126 (In2Zn2)", "r²SCAN, whole hole": 531.84, "r²SCAN, half a hole": 531.69, "LAK, whole hole": 531.79}, {"member": "cell 4, O 129 (In4)", "r²SCAN, whole hole": 531.47, "r²SCAN, half a hole": 531.36, "LAK, whole hole": 531.44}, {"member": "cell 4, O 143 (In3Ga)", "r²SCAN, whole hole": 532.08, "r²SCAN, half a hole": 531.96, "LAK, whole hole": 532.04}, {"member": "cell 4, O 162 (In2Ga)", "r²SCAN, whole hole": 531.33, "r²SCAN, half a hole": 531.28, "LAK, whole hole": 531.34}, {"member": "cell 4, O 167 (In4)", "r²SCAN, whole hole": 531.55, "r²SCAN, half a hole": 531.4, "LAK, whole hole": 531.51}, {"member": "cell 4, O 75 (In3)", "r²SCAN, whole hole": 531.23, "r²SCAN, half a hole": 531.11, "LAK, whole hole": 531.21}, {"member": "cell 4, O 98 (In3Zn)", "r²SCAN, whole hole": 531.87, "r²SCAN, half a hole": 531.71, "LAK, whole hole": 531.86}, {"member": "cell 5, O 102 (InGaZn)", "r²SCAN, whole hole": 531.72, "r²SCAN, half a hole": 531.6, "LAK, whole hole": 531.65}, {"member": "cell 5, O 135 (In2GaZn)", "r²SCAN, whole hole": 532.6, "r²SCAN, half a hole": 532.59, "LAK, whole hole": 532.56}, {"member": "cell 5, O 136 (In3Ga)", "r²SCAN, whole hole": 532.02, "r²SCAN, half a hole": 531.9, "LAK, whole hole": 531.95}, {"member": "cell 5, O 147 (In2Ga)", "r²SCAN, whole hole": 532.01, "r²SCAN, half a hole": 532.06, "LAK, whole hole": 531.96}, {"member": "cell 5, O 163 (In3Zn)", "r²SCAN, whole hole": 531.32, "r²SCAN, half a hole": 531.2, "LAK, whole hole": 531.23}, {"member": "cell 5, O 169 (In2Ga)", "r²SCAN, whole hole": 532.1, "r²SCAN, half a hole": 531.98, "LAK, whole hole": 532.09}, {"member": "cell 5, O 78 (In3Ga)", "r²SCAN, whole hole": 532.09, "r²SCAN, half a hole": 532.06, "LAK, whole hole": 532.05}, {"member": "cell 5, O 92 (In3Ga)", "r²SCAN, whole hole": 532.23, "r²SCAN, half a hole": 532.12, "LAK, whole hole": 532.21}, {"member": "cell 6, O 107 (InGa2)", "r²SCAN, whole hole": 532.43, "r²SCAN, half a hole": 532.39, "LAK, whole hole": 532.42}, {"member": "cell 6, O 129 (InGa2Zn)", "r²SCAN, whole hole": 532.32, "r²SCAN, half a hole": 532.31, "LAK, whole hole": 532.23}, {"member": "cell 6, O 135 (InZn3)", "r²SCAN, whole hole": 532.09, "r²SCAN, half a hole": 532.03, "LAK, whole hole": 532.0}, {"member": "cell 6, O 154 (InGaZn)", "r²SCAN, whole hole": 531.94, "r²SCAN, half a hole": 531.79, "LAK, whole hole": 531.87}, {"member": "cell 6, O 163 (InGa2)", "r²SCAN, whole hole": 532.25, "r²SCAN, half a hole": 532.22, "LAK, whole hole": 532.22}, {"member": "cell 6, O 79 (In3)", "r²SCAN, whole hole": 531.35, "r²SCAN, half a hole": 531.2, "LAK, whole hole": 531.27}, {"member": "cell 6, O 85 (In3)", "r²SCAN, whole hole": 531.44, "r²SCAN, half a hole": 531.36, "LAK, whole hole": 531.39}, {"member": "cell 6, O 89 (In2GaZn)", "r²SCAN, whole hole": 531.95, "r²SCAN, half a hole": 531.78, "LAK, whole hole": 531.9}, {"member": "cell 7, O 102 (In4)", "r²SCAN, whole hole": 531.28, "r²SCAN, half a hole": 531.08, "LAK, whole hole": 531.23}, {"member": "cell 7, O 116 (InZn3)", "r²SCAN, whole hole": 531.98, "r²SCAN, half a hole": 531.95, "LAK, whole hole": 531.85}, {"member": "cell 7, O 119 (In2GaZn)", "r²SCAN, whole hole": 532.08, "r²SCAN, half a hole": 531.99, "LAK, whole hole": 532.03}, {"member": "cell 7, O 120 (In3Zn)", "r²SCAN, whole hole": 531.68, "r²SCAN, half a hole": 531.56, "LAK, whole hole": 531.56}, {"member": "cell 7, O 130 (In2Ga)", "r²SCAN, whole hole": 531.9, "r²SCAN, half a hole": 531.9, "LAK, whole hole": 531.89}, {"member": "cell 7, O 152 (InGa2)", "r²SCAN, whole hole": 532.17, "r²SCAN, half a hole": 532.25, "LAK, whole hole": 532.15}, {"member": "cell 7, O 170 (In2GaZn)", "r²SCAN, whole hole": 531.89, "r²SCAN, half a hole": 531.78, "LAK, whole hole": 531.9}, {"member": "cell 7, O 97 (InGaZn2)", "r²SCAN, whole hole": 532.55, "r²SCAN, half a hole": 532.49, "LAK, whole hole": 532.45}, {"member": "cell 8, O 103 (InGa2Zn)", "r²SCAN, whole hole": 532.64, "r²SCAN, half a hole": 532.52, "LAK, whole hole": 532.57}, {"member": "cell 8, O 113 (InGaZn2)", "r²SCAN, whole hole": 532.24, "r²SCAN, half a hole": 532.18, "LAK, whole hole": 532.2}, {"member": "cell 8, O 142 (In2Zn2)", "r²SCAN, whole hole": 532.22, "r²SCAN, half a hole": 532.18, "LAK, whole hole": 532.21}, {"member": "cell 8, O 147 (InGa2Zn)", "r²SCAN, whole hole": 533.05, "r²SCAN, half a hole": 533.1, "LAK, whole hole": 533.04}, {"member": "cell 8, O 166 (InGaZn)", "r²SCAN, whole hole": 531.96, "r²SCAN, half a hole": 532.02, "LAK, whole hole": 531.95}, {"member": "cell 8, O 169 (In3Ga)", "r²SCAN, whole hole": 531.86, "r²SCAN, half a hole": 531.72, "LAK, whole hole": 531.84}, {"member": "cell 8, O 81 (In4)", "r²SCAN, whole hole": 531.99, "r²SCAN, half a hole": 531.89, "LAK, whole hole": 531.98}, {"member": "cell 8, O 94 (In3Ga)", "r²SCAN, whole hole": 532.07, "r²SCAN, half a hole": 531.88, "LAK, whole hole": 532.09}], "agreement": {"margin": 0.1, "all methods": {"on_each_member's_sign": {"agree": 64, "disagree": 0}, "on_each_pair's_order": {"agree": 1634, "disagree": 7, "too_close_to_tell": 375}}, "r²SCAN, half a hole against r²SCAN, whole hole": {"on_each_member's_sign": {"agree": 64, "disagree": 0}, "on_each_pair's_order": {"agree": 1659, "disagree": 4, "too_close_to_tell": 353}, "mean_difference": -0.0975, "mean_absolute_difference_as_percent_of_the_mean_size": 0.0, "mean_absolute_difference_in_changes_between_members_as_percent_of_their_mean_size": 16.1}, "LAK, whole hole against r²SCAN, whole hole": {"on_each_member's_sign": {"agree": 64, "disagree": 0}, "on_each_pair's_order": {"agree": 1690, "disagree": 0, "too_close_to_tell": 326}, "mean_difference": -0.0406, "mean_absolute_difference_as_percent_of_the_mean_size": 0.0, "mean_absolute_difference_in_changes_between_members_as_percent_of_their_mean_size": 8.1}}}, {"quantity": "the mean energy of an O drawn at random, in eV", "methods_and_checks": ["Plane-wave PAW DFT in VASP 6.6.1, with the potentials In_d, Ga_d_GW, Zn, O and H, at 450 eV, in a periodic amorphous cell of about 72 metal atoms, made self-consistent at the one k-point (¼, ¼, ¼). Each run begins with a rough one in PBEsol, which in a charged cell gives a BRMIX warning, as it starts from neutral atoms. Every run is a single point at a structure that r²SCAN relaxed in our DFT code, in a cell that a learned potential had quenched. The O K edge is the absorption of X-rays by one O's 1s electron, in the dipole approximation, as the mean of three polarisations. The cell is made self-consistent, without spin, with a whole 1s electron or half of one taken from that O and from the cell, in the meta-GGA r²SCAN or LAK. With that density held, the empty levels are found at four special k-points. A line's energy is its level, plus the cost in total energy of the whole hole in the same functional, plus one constant for each method, which puts crystalline ZnO's highest peak at 537.6 eV, the median of seven published spectra, which span 1.1 eV. Lines are Gaussians, 1 eV wide at half height, and there are no vibrations or excitations of a second electron. Everything is for 528 to 548 eV. The edge is where the cross-section first reaches 0.25 Mb, the mean energy is weighted by it, and a peak is a maximum that stands out by 3% of the highest. An initial-state shift is the depth of r²SCAN's 1s level with no hole, less the mean in the perfect cell. The O were drawn at random. In, Ga and Zn count as bonded to O within 2.65, 2.35 and 2.5 Å, and to H within 2.45, 2.2 and 2.25, and H to O within 1.3. At three sites in r²SCAN with a whole hole, a 3×3×3 mesh in place of the four k-points changed the cross-section by 1% on average, and moved the edge and peaks by at most 0.1 eV, though a faint peak can come or go. No larger cell was tried, and no second code has repeated a spectrum. Six measured peaks of crystalline β-Ga₂O₃, In₂O₃ and Mg(OH)₂ were compared with our nearest ones. On the scale that we had fixed beforehand, from the highest peaks of ZnO and MgO, r²SCAN's with a whole hole were 1.0 eV off on average, or 30% of the peaks' spacing, which misses our bar of 15%. That matched different peaks of MgO, so after seeing the spectra we set the scale here on ZnO alone. On it the miss is 0.5 eV (15%) with a whole hole in either functional, which is no fresh test. Half a hole does as well on the oxides, but gives no separate first peak in the hydroxide. The heights weren't checked, and we found no measured spectrum of a film like these or of a defect."], "members": [{"member": "cell 1, O 102 (In3)", "r²SCAN, whole hole": 538.15, "r²SCAN, half a hole": 538.25, "LAK, whole hole": 538.12}, {"member": "cell 1, O 127 (In2Ga)", "r²SCAN, whole hole": 538.76, "r²SCAN, half a hole": 538.94, "LAK, whole hole": 538.76}, {"member": "cell 1, O 139 (In2GaZn)", "r²SCAN, whole hole": 538.4, "r²SCAN, half a hole": 538.57, "LAK, whole hole": 538.41}, {"member": "cell 1, O 141 (In2GaZn)", "r²SCAN, whole hole": 538.49, "r²SCAN, half a hole": 538.75, "LAK, whole hole": 538.44}, {"member": "cell 1, O 144 (In3Zn)", "r²SCAN, whole hole": 538.07, "r²SCAN, half a hole": 538.26, "LAK, whole hole": 538.04}, {"member": "cell 1, O 76 (In3)", "r²SCAN, whole hole": 538.21, "r²SCAN, half a hole": 538.38, "LAK, whole hole": 538.17}, {"member": "cell 1, O 89 (InGaZn)", "r²SCAN, whole hole": 538.31, "r²SCAN, half a hole": 538.53, "LAK, whole hole": 538.29}, {"member": "cell 1, O 99 (InGa2Zn)", "r²SCAN, whole hole": 538.42, "r²SCAN, half a hole": 538.8, "LAK, whole hole": 538.39}, {"member": "cell 2, O 100 (In3Zn)", "r²SCAN, whole hole": 538.29, "r²SCAN, half a hole": 538.44, "LAK, whole hole": 538.24}, {"member": "cell 2, O 111 (In2Zn)", "r²SCAN, whole hole": 538.21, "r²SCAN, half a hole": 538.38, "LAK, whole hole": 538.21}, {"member": "cell 2, O 135 (InGa2)", "r²SCAN, whole hole": 538.62, "r²SCAN, half a hole": 539.06, "LAK, whole hole": 538.59}, {"member": "cell 2, O 136 (InGaZn)", "r²SCAN, whole hole": 538.71, "r²SCAN, half a hole": 538.94, "LAK, whole hole": 538.67}, {"member": "cell 2, O 145 (InGa2)", "r²SCAN, whole hole": 538.48, "r²SCAN, half a hole": 538.83, "LAK, whole hole": 538.47}, {"member": "cell 2, O 147 (In2Ga)", "r²SCAN, whole hole": 539.04, "r²SCAN, half a hole": 539.27, "LAK, whole hole": 539.08}, {"member": "cell 2, O 161 (In3)", "r²SCAN, whole hole": 538.13, "r²SCAN, half a hole": 538.24, "LAK, whole hole": 538.1}, {"member": "cell 2, O 89 (InGa2)", "r²SCAN, whole hole": 538.8, "r²SCAN, half a hole": 539.09, "LAK, whole hole": 538.75}, {"member": "cell 3, O 112 (In4)", "r²SCAN, whole hole": 538.26, "r²SCAN, half a hole": 538.46, "LAK, whole hole": 538.28}, {"member": "cell 3, O 125 (In2GaZn)", "r²SCAN, whole hole": 538.75, "r²SCAN, half a hole": 539.0, "LAK, whole hole": 538.73}, {"member": "cell 3, O 127 (In4)", "r²SCAN, whole hole": 538.21, "r²SCAN, half a hole": 538.38, "LAK, whole hole": 538.2}, {"member": "cell 3, O 150 (In3Zn)", "r²SCAN, whole hole": 538.16, "r²SCAN, half a hole": 538.27, "LAK, whole hole": 538.12}, {"member": "cell 3, O 151 (In4)", "r²SCAN, whole hole": 538.24, "r²SCAN, half a hole": 538.32, "LAK, whole hole": 538.24}, {"member": "cell 3, O 155 (In3Zn)", "r²SCAN, whole hole": 538.17, "r²SCAN, half a hole": 538.28, "LAK, whole hole": 538.16}, {"member": "cell 3, O 159 (In2Ga)", "r²SCAN, whole hole": 538.57, "r²SCAN, half a hole": 538.89, "LAK, whole hole": 538.54}, {"member": "cell 3, O 94 (In3Ga)", "r²SCAN, whole hole": 538.26, "r²SCAN, half a hole": 538.46, "LAK, whole hole": 538.25}, {"member": "cell 4, O 105 (In2GaZn)", "r²SCAN, whole hole": 538.8, "r²SCAN, half a hole": 539.1, "LAK, whole hole": 538.82}, {"member": "cell 4, O 126 (In2Zn2)", "r²SCAN, whole hole": 538.17, "r²SCAN, half a hole": 538.39, "LAK, whole hole": 538.13}, {"member": "cell 4, O 129 (In4)", "r²SCAN, whole hole": 538.42, "r²SCAN, half a hole": 538.51, "LAK, whole hole": 538.41}, {"member": "cell 4, O 143 (In3Ga)", "r²SCAN, whole hole": 538.55, "r²SCAN, half a hole": 538.8, "LAK, whole hole": 538.55}, {"member": "cell 4, O 162 (In2Ga)", "r²SCAN, whole hole": 538.78, "r²SCAN, half a hole": 538.95, "LAK, whole hole": 538.78}, {"member": "cell 4, O 167 (In4)", "r²SCAN, whole hole": 538.14, "r²SCAN, half a hole": 538.28, "LAK, whole hole": 538.14}, {"member": "cell 4, O 75 (In3)", "r²SCAN, whole hole": 538.17, "r²SCAN, half a hole": 538.33, "LAK, whole hole": 538.13}, {"member": "cell 4, O 98 (In3Zn)", "r²SCAN, whole hole": 538.59, "r²SCAN, half a hole": 538.81, "LAK, whole hole": 538.57}, {"member": "cell 5, O 102 (InGaZn)", "r²SCAN, whole hole": 538.37, "r²SCAN, half a hole": 538.63, "LAK, whole hole": 538.31}, {"member": "cell 5, O 135 (In2GaZn)", "r²SCAN, whole hole": 538.7, "r²SCAN, half a hole": 539.08, "LAK, whole hole": 538.67}, {"member": "cell 5, O 136 (In3Ga)", "r²SCAN, whole hole": 538.46, "r²SCAN, half a hole": 538.62, "LAK, whole hole": 538.45}, {"member": "cell 5, O 147 (In2Ga)", "r²SCAN, whole hole": 538.18, "r²SCAN, half a hole": 538.5, "LAK, whole hole": 538.13}, {"member": "cell 5, O 163 (In3Zn)", "r²SCAN, whole hole": 537.87, "r²SCAN, half a hole": 538.0, "LAK, whole hole": 537.82}, {"member": "cell 5, O 169 (In2Ga)", "r²SCAN, whole hole": 538.56, "r²SCAN, half a hole": 538.85, "LAK, whole hole": 538.55}, {"member": "cell 5, O 78 (In3Ga)", "r²SCAN, whole hole": 538.21, "r²SCAN, half a hole": 538.56, "LAK, whole hole": 538.18}, {"member": "cell 5, O 92 (In3Ga)", "r²SCAN, whole hole": 538.27, "r²SCAN, half a hole": 538.54, "LAK, whole hole": 538.27}, {"member": "cell 6, O 107 (InGa2)", "r²SCAN, whole hole": 538.81, "r²SCAN, half a hole": 539.13, "LAK, whole hole": 538.8}, {"member": "cell 6, O 129 (InGa2Zn)", "r²SCAN, whole hole": 538.53, "r²SCAN, half a hole": 538.91, "LAK, whole hole": 538.5}, {"member": "cell 6, O 135 (InZn3)", "r²SCAN, whole hole": 538.5, "r²SCAN, half a hole": 538.61, "LAK, whole hole": 538.44}, {"member": "cell 6, O 154 (InGaZn)", "r²SCAN, whole hole": 538.46, "r²SCAN, half a hole": 538.78, "LAK, whole hole": 538.43}, {"member": "cell 6, O 163 (InGa2)", "r²SCAN, whole hole": 538.51, "r²SCAN, half a hole": 538.77, "LAK, whole hole": 538.5}, {"member": "cell 6, O 79 (In3)", "r²SCAN, whole hole": 538.17, "r²SCAN, half a hole": 538.28, "LAK, whole hole": 538.16}, {"member": "cell 6, O 85 (In3)", "r²SCAN, whole hole": 538.45, "r²SCAN, half a hole": 538.57, "LAK, whole hole": 538.42}, {"member": "cell 6, O 89 (In2GaZn)", "r²SCAN, whole hole": 538.44, "r²SCAN, half a hole": 538.73, "LAK, whole hole": 538.44}, {"member": "cell 7, O 102 (In4)", "r²SCAN, whole hole": 538.19, "r²SCAN, half a hole": 538.26, "LAK, whole hole": 538.2}, {"member": "cell 7, O 116 (InZn3)", "r²SCAN, whole hole": 538.28, "r²SCAN, half a hole": 538.51, "LAK, whole hole": 538.19}, {"member": "cell 7, O 119 (In2GaZn)", "r²SCAN, whole hole": 538.42, "r²SCAN, half a hole": 538.65, "LAK, whole hole": 538.39}, {"member": "cell 7, O 120 (In3Zn)", "r²SCAN, whole hole": 538.68, "r²SCAN, half a hole": 538.84, "LAK, whole hole": 538.66}, {"member": "cell 7, O 130 (In2Ga)", "r²SCAN, whole hole": 538.46, "r²SCAN, half a hole": 538.74, "LAK, whole hole": 538.45}, {"member": "cell 7, O 152 (InGa2)", "r²SCAN, whole hole": 538.32, "r²SCAN, half a hole": 538.67, "LAK, whole hole": 538.28}, {"member": "cell 7, O 170 (In2GaZn)", "r²SCAN, whole hole": 538.32, "r²SCAN, half a hole": 538.66, "LAK, whole hole": 538.3}, {"member": "cell 7, O 97 (InGaZn2)", "r²SCAN, whole hole": 538.78, "r²SCAN, half a hole": 539.19, "LAK, whole hole": 538.74}, {"member": "cell 8, O 103 (InGa2Zn)", "r²SCAN, whole hole": 538.64, "r²SCAN, half a hole": 538.95, "LAK, whole hole": 538.62}, {"member": "cell 8, O 113 (InGaZn2)", "r²SCAN, whole hole": 538.71, "r²SCAN, half a hole": 539.01, "LAK, whole hole": 538.69}, {"member": "cell 8, O 142 (In2Zn2)", "r²SCAN, whole hole": 538.07, "r²SCAN, half a hole": 538.25, "LAK, whole hole": 538.03}, {"member": "cell 8, O 147 (InGa2Zn)", "r²SCAN, whole hole": 538.89, "r²SCAN, half a hole": 539.37, "LAK, whole hole": 538.89}, {"member": "cell 8, O 166 (InGaZn)", "r²SCAN, whole hole": 538.42, "r²SCAN, half a hole": 538.68, "LAK, whole hole": 538.38}, {"member": "cell 8, O 169 (In3Ga)", "r²SCAN, whole hole": 538.6, "r²SCAN, half a hole": 538.79, "LAK, whole hole": 538.59}, {"member": "cell 8, O 81 (In4)", "r²SCAN, whole hole": 538.1, "r²SCAN, half a hole": 538.24, "LAK, whole hole": 538.08}, {"member": "cell 8, O 94 (In3Ga)", "r²SCAN, whole hole": 538.38, "r²SCAN, half a hole": 538.63, "LAK, whole hole": 538.39}], "agreement": {"margin": 0.1, "all methods": {"on_each_member's_sign": {"agree": 64, "disagree": 0}, "on_each_pair's_order": {"agree": 1395, "disagree": 6, "too_close_to_tell": 615}}, "r²SCAN, half a hole against r²SCAN, whole hole": {"on_each_member's_sign": {"agree": 64, "disagree": 0}, "on_each_pair's_order": {"agree": 1439, "disagree": 2, "too_close_to_tell": 575}, "mean_difference": 0.233, "mean_absolute_difference_as_percent_of_the_mean_size": 0.0, "mean_absolute_difference_in_changes_between_members_as_percent_of_their_mean_size": 39.1}, "LAK, whole hole against r²SCAN, whole hole": {"on_each_member's_sign": {"agree": 64, "disagree": 0}, "on_each_pair's_order": {"agree": 1495, "disagree": 0, "too_close_to_tell": 521}, "mean_difference": -0.0211, "mean_absolute_difference_as_percent_of_the_mean_size": 0.0, "mean_absolute_difference_in_changes_between_members_as_percent_of_their_mean_size": 8.9}}}]}